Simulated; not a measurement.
{"formula": "Rb3Tl3CrBr8", "space_group": "C2/m", "property": "relaxed structure and formation energy", "method": {"name": "r²SCAN+U+rVV10 (U = 1 eV on Cr)", "program": "our DFT code", "known_error": "On oxides and halides with a U in our tests, it missed measured formation enthalpies by 0.03 eV per atom and volumes by 2% on average. Its competing phases and elements may have used any of our builds. Put on one zero, their energies agreed within 0.13 meV per atom in nine of ten, but about one magnetic run in fifty ended in another state."}, "notes": ["A learned potential took the relaxation's first steps, and DFT finished it. No distortion of lower symmetry was looked for, except any that an order of spins or orbitals brings, so the crystal may be unstable against one.", "The values with spin–orbit coupling rest on a further run, with no atom moved and the spins started along c. All the others leave it out. In our tests on six compounds, our DFT code and VASP differed by 0.01 eV per atom on average in the coupling's effect on the formation energy.", "The hull is built from a list of measured and predicted phases of these elements, in the same method. Most of those were relaxed by a learned potential and then loosely by DFT, which in a few left the potential's cell as it was.", "The energies of the metals with a U, and of O₂, F₂ and Cl₂, each have a shift that is fitted to measured formation enthalpies.", "A label such as Rb1 counts that element's sites, in the structure's order.", "The formation energy is relative to bcc Rb, hcp Tl, Cr's fitted energy and solid Br₂.", "Our list of phases has no other structure of this formula, so none was compared.", "In our tests on five chlorides and bromides, the gap in r²SCAN with a U was up to 1.5 eV too narrow.", "r²SCAN+U+rVV10 can choose the wrong magnetic order, or give one to a crystal that really has none.", "With a U, an order of the d orbitals can distort a crystal far more than it really does."], "caution": "Some of these results are doubtful; see the notes after them.", "structure": {"cell": {"a": 15.996, "b": 9.461, "c": 9.274, "beta": 123.96}, "sites": [["Rb", "2a", 0, 0, 0], ["Rb", "4f", 0.25, 0.25, 0.5], ["Tl", "2d", 0, 0.5, 0.5], ["Tl", "4e", 0.25, 0.25, 0], ["Cr", "2b", 0, 0.5, 0], ["Br", "4i", 0.2528, 0, 0.2489], ["Br", "4i", 0.2701, 0, 0.7764], ["Br", "8j", 0.0018, 0.3058, 0.8034]], "relaxed_in": "r²SCAN+U+rVV10 (U = 1 eV on Cr)", "before_relaxation": {"source": "a calculated one from the Alexandria database", "space_group": "R-3m", "cell": {"a": 9.614, "c": 23.086}, "sites": [["Rb", "9d", 0.5, 0, 0.5], ["Tl", "9e", 0.5, 0, 0], ["Cr", "3b", 0, 0, 0.5], ["Br", "6c", 0, 0, 0.2522], ["Br", "18h", 0.1328, 0.8672, 0.5689]]}}, "values": {"formation_energy_eV_per_atom": -1.322, "energy_above_hull_meV_per_atom": 59, "band_gap_eV": 1.4, "gap_is_direct": false, "least_direct_gap_eV": 1.44, "density_g_per_cm3": 4.45, "volume_Å3_per_atom": 38.8, "magnetic_order": "ferromagnetic", "kind_of_order_is_decided_in_this_method": false, "net_moment_μB_per_formula_unit": 4.0, "formation_energy_with_spin_orbit_eV_per_atom": -1.285, "band_gap_with_spin_orbit_eV": 1.38, "dimensions_of_bonding": 3, "is_polar": false, "nearest_neighbours_Å": {"Cr–Br": 2.6, "Tl–Br": 3.28, "Rb–Br": 3.34}, "neighbours": {"Rb1": "6 Br (2 at 3.35 and 4 at 3.43 Å)", "Rb2": "6 Br (2 at 3.34, 2 at 3.37 and 2 at 3.43 Å) [RbBr₆ octahedron, angles 72 to 108°]", "Tl1 and Tl2": "6 Br at 3.28 to 3.36 Å [TlBr₆ octahedron, angles 67 to 113°]", "Cr": "6 Br (4 at 2.60 and 2 at 3.05 Å) [CrBr₆ octahedron, uneven bonds]", "Br1": "3 Tl (1 at 3.28 and 2 at 3.29 Å) and 3 Rb (2 at 3.34 and 1 at 3.35 Å)", "Br2": "1 Cr at 3.05 Å, 2 Tl at 3.28 Å and 2 Rb at 3.37 Å", "Br3": "1 Cr at 2.60 Å, 2 Tl at 3.35 and 3.36 Å and 2 Rb at 3.43 Å"}, "lowest_mixture_of_other_formulas": [{"formula": "Rb2CrBr4", "space_group": "Cmce", "share_of_atoms": 0.467, "formation_energy_eV_per_atom": -1.573, "structure_is_by_analogy": true}, {"formula": "TlBr", "space_group": "Pm-3m", "share_of_atoms": 0.4, "formation_energy_eV_per_atom": -0.954, "structure_is_from": "the Materials Project"}, {"formula": "RbBr", "space_group": "Pm-3m", "share_of_atoms": 0.133, "formation_energy_eV_per_atom": -1.985, "structure_is_from": "the Materials Project"}], "energy_above_that_mixture_meV_per_atom": 59}, "notes_on_the_results": {"notes": ["Another state ties with parallel spins, which are shown by convention.", "The crystal's relaxation began in space group R-3m with 15 atoms in the primitive cell, and didn't keep that symmetry.", "Through its 6 Br, each Tl shares edges with 4 Tl and 2 Cr. Through its 6 Br, Cr shares edges with 6 Tl. That count leaves out Rb.", "The RbBr in the mixture lies 3 meV per atom below its usual form, which is in space group Fm-3m (COD 9009737).", "The magnetic order is undecided, since the lowest states are too close to rank with confidence. The spins lie 9.3 Å or more apart and hardly couple, so they would be paramagnetic at all but the lowest temperatures.", "The gap depends on the order: in r²SCAN+U+rVV10 and on the same k-points, another state, with opposed spins and no net moment, has a gap that is 0.08 eV wider.", "Occupations of the d shells' natural orbitals, out of 1 for each spin, with U = 1 eV on Cr: Cr, majority 0.99 × 3, 0.98, 0.29 and minority 0.16, 0.08, 0.04, 0.03 × 2.", "The electrons with a U may settle in several states, and this is the lowest that a search found in this cell. The orbitals with a U have less symmetry than the starting structure, and the atoms were free to follow.", "The band gap is indirect, from Γ to a point near k = (0.99, 0.43, −0.5). Both edges of the gap belong to the majority spin. The least direct gap within one spin lies at a point near k = (0, 0.49, 0.5). Here k is in the reciprocal axes of the conventional cell."]}, "run_times": {"relaxation_and_ground_state": ["The learned potential PET-OMat, first guess at the structure, which DFT may not use (15 atoms): 10 s on 4 vCPUs (AMD EPYC).", "Our DFT code, r²SCAN+U+rVV10 single point (15 atoms, 16 k-points, spin-polarised): 85 s on 4 vCPUs (Intel Xeon).", "Our DFT code, r²SCAN+U+rVV10 search for the lowest filling of the orbitals, 3 runs (15 atoms, spin-polarised, light settings): from 50 s (6 k-points) to 5.8 min (9 k-points) on 4 vCPUs (Intel Xeon), summing to 8.4 min.", "Our DFT code, r²SCAN+U+rVV10 single point, 12 runs (15 atoms, spin-polarised): from 21 s (2×2×2 k-mesh, light settings) to 47 s (16 k-points) on 4 vCPUs (Intel Xeon), summing to 6.1 min.", "Our DFT code, r²SCAN+U+rVV10 single point, 6 runs (spin-polarised, light settings): from 11 s (30 atoms, 9 k-points) to 19 s (30 atoms, 18 k-points) on 16 vCPUs, summing to 90 s.", "Our DFT code, r²SCAN+U+rVV10 relaxation, 5 runs (spin-polarised): from 25 s (15 atoms, 4×4×4 k-mesh, 2 steps) to 94 s (30 atoms, 32 k-points, 2 steps) on 16 vCPUs (Intel Xeon), summing to 3.5 min.", "Our DFT code, r²SCAN+U+rVV10 single point with band energies, 4 runs (15 atoms, spin-polarised): from 9 s (16 k-points, bands at 16 k-points) to 41 s (4×4×4 k-mesh, bands at 69 k-points) on 16 vCPUs, summing to 90 s.", "Our DFT code, r²SCAN+U+rVV10+SOC single point with band energies (15 atoms, 16 k-points, bands at 16 k-points): 44 s on 16 vCPUs (Intel Xeon).", "Together these used 3.0 vCPU-hours."]}}